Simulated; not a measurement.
{"formula": "C12H21ClO3Sn2", "space_group": "P-1", "property": "electric field gradients and quadrupole couplings", "method": {"name": "r²SCAN+rVV10", "program": "dft", "known_error": "In our tests on 74 crystals, 83 quadrupole couplings of various elements lay typically 10% from the measured ones, and within 25% four times in five, though small ones can be far off."}, "notes": ["The gradients are for atoms at rest. Vzz is the tensor's principal value of largest size. A coupling is the size of eQVzz/h, for the isotope's tabulated quadrupole moment Q (Stone, IAEA, INDC(NDS)-0833, 2021). A site's number counts its element's sites in the structure's order.", "Spin–orbit coupling is left out, which can move the gradients at and beside Sn. In our tests it moved some heavy elements' by next to nothing, and Bi's in Bi₂Se₃ by over half.", "Our tests had no ²H. Where water or a CH₃, NH₃ or NH₄ group turns, a measured coupling is an average, and can be far smaller.", "The remaining notes are on the crystal's structure and ground state.", "In a crystal of molecules, the gap in r²SCAN+rVV10 was typically 35 to 45% narrower than by G₀W₀ in our tests."], "caution": "Some of these results are doubtful; see the notes after them.", "values": {"sites": {"Sn1": {"Vzz_1e21_V_per_m2": -45.5, "asymmetry": 0.4}, "Sn2": {"Vzz_1e21_V_per_m2": -38.8, "asymmetry": 0.64}, "H1": {"Vzz_1e21_V_per_m2": 2.88, "asymmetry": 0.02, "isotope": "2H", "quadrupole_coupling_size_MHz": 0.199, "highest_NQR_line_MHz": 0.15}, "H2": {"Vzz_1e21_V_per_m2": 2.89, "asymmetry": 0.02, "isotope": "2H", "quadrupole_coupling_size_MHz": 0.2, "highest_NQR_line_MHz": 0.151}, "H3": {"Vzz_1e21_V_per_m2": 2.89, "asymmetry": 0.01, "isotope": "2H", "quadrupole_coupling_size_MHz": 0.199, "highest_NQR_line_MHz": 0.15}, "H4": {"Vzz_1e21_V_per_m2": 2.9, "asymmetry": 0.03, "isotope": "2H", "quadrupole_coupling_size_MHz": 0.2, "highest_NQR_line_MHz": 0.152}, "H5": {"Vzz_1e21_V_per_m2": 2.89, "asymmetry": 0.02, "isotope": "2H", "quadrupole_coupling_size_MHz": 0.2, "highest_NQR_line_MHz": 0.151}, "H6": {"Vzz_1e21_V_per_m2": 2.91, "asymmetry": 0.02, "isotope": "2H", "quadrupole_coupling_size_MHz": 0.201, "highest_NQR_line_MHz": 0.152}, "H7": {"Vzz_1e21_V_per_m2": 2.93, "asymmetry": 0.03, "isotope": "2H", "quadrupole_coupling_size_MHz": 0.202, "highest_NQR_line_MHz": 0.153}, "H8": {"Vzz_1e21_V_per_m2": 2.97, "asymmetry": 0.05, "isotope": "2H", "quadrupole_coupling_size_MHz": 0.205, "highest_NQR_line_MHz": 0.157}, "H9": {"Vzz_1e21_V_per_m2": 2.85, "asymmetry": 0.02, "isotope": "2H", "quadrupole_coupling_size_MHz": 0.197, "highest_NQR_line_MHz": 0.149}, "H10": {"Vzz_1e21_V_per_m2": 2.93, "asymmetry": 0.02, "isotope": "2H", "quadrupole_coupling_size_MHz": 0.202, "highest_NQR_line_MHz": 0.153}, "H11": {"Vzz_1e21_V_per_m2": 2.95, "asymmetry": 0.05, "isotope": "2H", "quadrupole_coupling_size_MHz": 0.204, "highest_NQR_line_MHz": 0.156}, "H12": {"Vzz_1e21_V_per_m2": 2.91, "asymmetry": 0.02, "isotope": "2H", "quadrupole_coupling_size_MHz": 0.201, "highest_NQR_line_MHz": 0.152}, "H13": {"Vzz_1e21_V_per_m2": 2.88, "asymmetry": 0.02, "isotope": "2H", "quadrupole_coupling_size_MHz": 0.199, "highest_NQR_line_MHz": 0.15}, "H14": {"Vzz_1e21_V_per_m2": 2.84, "asymmetry": 0.01, "isotope": "2H", "quadrupole_coupling_size_MHz": 0.196, "highest_NQR_line_MHz": 0.147}, "H15": {"Vzz_1e21_V_per_m2": 2.75, "asymmetry": 0.01, "isotope": "2H", "quadrupole_coupling_size_MHz": 0.19, "highest_NQR_line_MHz": 0.143}, "H16": {"Vzz_1e21_V_per_m2": 2.74, "asymmetry": 0.02, "isotope": "2H", "quadrupole_coupling_size_MHz": 0.19, "highest_NQR_line_MHz": 0.143}, "H17": {"Vzz_1e21_V_per_m2": 2.91, "asymmetry": 0.02, "isotope": "2H", "quadrupole_coupling_size_MHz": 0.201, "highest_NQR_line_MHz": 0.152}, "H18": {"Vzz_1e21_V_per_m2": 2.73, "asymmetry": 0.03, "isotope": "2H", "quadrupole_coupling_size_MHz": 0.189, "highest_NQR_line_MHz": 0.143}, "H19": {"Vzz_1e21_V_per_m2": 2.8, "asymmetry": 0.01, "isotope": "2H", "quadrupole_coupling_size_MHz": 0.193, "highest_NQR_line_MHz": 0.145}, "H20": {"Vzz_1e21_V_per_m2": 2.83, "asymmetry": 0.01, "isotope": "2H", "quadrupole_coupling_size_MHz": 0.196, "highest_NQR_line_MHz": 0.147}, "H21": {"Vzz_1e21_V_per_m2": 2.78, "asymmetry": 0.02, "isotope": "2H", "quadrupole_coupling_size_MHz": 0.192, "highest_NQR_line_MHz": 0.145}, "C1": {"Vzz_1e21_V_per_m2": 0.83, "asymmetry": 0.38}, "C2": {"Vzz_1e21_V_per_m2": 0.54, "asymmetry": 0.77}, "C3": {"Vzz_1e21_V_per_m2": 0.79, "asymmetry": 0.25}, "C4": {"Vzz_1e21_V_per_m2": 4.05, "asymmetry": 0.58}, "C5": {"Vzz_1e21_V_per_m2": 2.23, "asymmetry": 0.73}, "C6": {"Vzz_1e21_V_per_m2": 2.77, "asymmetry": 0.56}, "C7": {"Vzz_1e21_V_per_m2": 0.84, "asymmetry": 0.1}, "C8": {"Vzz_1e21_V_per_m2": 1.03, "asymmetry": 0.77}, "C9": {"Vzz_1e21_V_per_m2": -0.68, "asymmetry": 0.29}, "C10": {"Vzz_1e21_V_per_m2": -1.16, "asymmetry": 0.64}, "C11": {"Vzz_1e21_V_per_m2": -0.82, "asymmetry": 0.39}, "C12": {"Vzz_1e21_V_per_m2": 0.64, "asymmetry": 0.8}, "O1": {"Vzz_1e21_V_per_m2": -8.28, "asymmetry": 0.22, "isotope": "17O", "quadrupole_coupling_size_MHz": 5.12, "highest_NQR_line_MHz": 1.52}, "O2": {"Vzz_1e21_V_per_m2": -13.1, "asymmetry": 0.32, "isotope": "17O", "quadrupole_coupling_size_MHz": 8.12, "highest_NQR_line_MHz": 2.39}, "O3": {"Vzz_1e21_V_per_m2": 10.2, "asymmetry": 0.53, "isotope": "17O", "quadrupole_coupling_size_MHz": 6.29, "highest_NQR_line_MHz": 1.8}, "Cl": {"Vzz_1e21_V_per_m2": -7.3, "asymmetry": 0.24, "Vzz_axis": "at 88° to its shortest bond (to Sn)", "isotope": "35Cl", "quadrupole_coupling_size_MHz": 14.4, "highest_NQR_line_MHz": 7.28}}}, "structure": {"cell": {"a": 8.951, "b": 9.415, "c": 10.163, "alpha": 111.01, "beta": 96.64, "gamma": 94.8}, "sites": [["Sn", "2i", 0.0386, 0.1965, 0.2215], ["Sn", "2i", 0.1603, 0.476, 0.5819], ["H", "2i", -0.0166, 0.3011, 0.6678], ["H", "2i", 0.0292, 0.9245, 0.2471], ["H", "2i", 0.0714, 0.9528, 0.6257], ["H", "2i", 0.0972, 0.4434, 0.8225], ["H", "2i", 0.1105, 0.2808, 0.009], ["H", "2i", 0.1592, 0.0472, 0.8085], ["H", "2i", 0.1734, 0.2763, 0.7173], ["H", "2i", 0.1467, 0.6552, 0.1515], ["H", "2i", 0.2144, 0.4111, 0.1765], ["H", "2i", 0.2736, 0.2276, 0.0896], ["H", "2i", 0.2849, 0.8789, 0.3894], ["H", "2i", 0.323, 0.7432, 0.6217], ["H", "2i", 0.3572, 0.5994, 0.461], ["H", "2i", 0.3513, 0.5622, 0.981], ["H", "2i", 0.4075, 0.0401, 0.2035], ["H", "2i", 0.3745, 0.2873, 0.8794], ["H", "2i", 0.4503, 0.6098, 0.6285], ["H", "2i", 0.4581, 0.7922, 0.9414], ["H", "2i", 0.4166, 0.012, 0.8494], ["H", "2i", 0.4238, 0.078, 0.6309], ["H", "2i", 0.4634, 0.3789, 0.7753], ["C", "2i", 0.053, 0.9945, 0.7366], ["C", "2i", 0.0978, 0.3601, 0.7156], ["C", "2i", 0.177, 0.2908, 0.1095], ["C", "2i", 0.2357, 0.8401, 0.9695], ["C", "2i", 0.2654, 0.7029, 0.1774], ["C", "2i", 0.3351, 0.8161, 0.2973], ["C", "2i", 0.3455, 0.6253, 0.5725], ["C", "2i", 0.3756, 0.6709, 0.0717], ["C", "2i", 0.3901, 0.8159, 0.0278], ["C", "2i", 0.4724, 0.9444, 0.1663], ["C", "2i", 0.4933, 0.8605, 0.2737], ["C", "2i", 0.4734, 0.2959, 0.8274], ["O", "2i", 0.014, 0.3845, 0.3939], ["O", "2i", 0.1668, 0.9466, 0.0333], ["O", "2i", 0.1758, 0.738, 0.8462], ["Cl", "2i", 0.2826, 0.2267, 0.4255]], "relaxed_in": "r²SCAN+rVV10", "starting_structure": "a measured one from the Crystallography Open Database"}, "ground_state": {"method": "r²SCAN+rVV10", "program": "dft", "energy_above_hull_meV_per_atom": 150, "magnetic_order": "none"}, "notes_on_the_results": {"notes": ["By Löwdin's projections, Cl's p orbital along the axis of Vzz holds 1.95 electrons, and the two across it 1.80 each on average. These counts move charge from anions to cations, so they compare only between sites with like neighbours, and to about 0.03 electron. In our tests an imbalance of under 0.2 electron followed the gradient poorly.", "Where the asymmetry is near 1, Vzz's sign and axis say little.", "The remaining notes are on the crystal's structure and ground state.", "Its volume ends 7% smaller than in the measured structure from which it began. The calculation leaves out thermal and zero-point expansion."]}, "run_times": {"this_property": ["r²SCAN+rVV10 single point with electric field gradients (78 atoms, 60 k-points): 63 s on 16 vCPUs (Intel Xeon).", "r²SCAN+rVV10 single point (78 atoms, 60 k-points): 91 s on 16 vCPUs (Intel Xeon).", "Together these used 41 vCPU-minutes."]}}